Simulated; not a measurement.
{"formula": "Ba2TaO3N", "space_group": "Immm", "property": "band gap", "method": {"name": "HSE06, without phonons or spin–orbit coupling, but for the values that name the coupling", "program": "dft", "known_error": "In our tests on 150 semiconductors to which it gave 1 to 4 eV, HSE06 missed the measured gap by 0.3 eV on average, and was up to about 1 eV too narrow in ionic ones."}, "notes": ["The change that spin–orbit coupling makes to the gap is from HSE06 made self-consistent with it."], "caution": "The crystal's structure or ground state is in some doubt; see the notes after the results.", "structure": {"cell": {"a": 4.08, "b": 4.122, "c": 13.5}, "sites": [["Ba", "4i", 0, 0, 0.3541], ["Ta", "2a", 0, 0, 0], ["O", "2b", 0, 0.5, 0.5], ["O", "4i", 0, 0, 0.1504], ["N", "2d", 0.5, 0, 0.5]], "relaxed_in": "r²SCAN", "starting_structure": "a calculated one, made by putting other elements into a structure from the Materials Project or the Crystallography Open Database and relaxing it with the learned potential PET-OMat"}, "values": {"band_gap_eV": 1.89, "gap_type": "direct", "valence_top_at": "Γ", "conduction_bottom_at": "Γ", "least_direct_gap_eV": 1.89, "band_gap_with_spin_orbit_eV": 1.87, "least_direct_gap_with_spin_orbit_eV": 1.87}, "ground_state": {"method": "r²SCAN", "program": "dft", "energy_above_hull_meV_per_atom": 42, "band_gap_eV": 1.14, "band_gap_with_spin_orbit_eV": 1.12, "magnetic_order": "none"}, "notes_on_the_results": {"notes": ["The remaining notes are on the crystal's structure and ground state.", "The crystal lies 42 meV per atom above another structure of this formula, one from OQMD in space group Cmcm."]}, "run_times": {"this_property": ["HSE06 single point with band energies (7 atoms, 147 k-points, bands at 6 k-points): 15 s on 16 vCPUs (AMD EPYC).", "HSE06 single point (7 atoms, 32 k-points): 5 s on 16 vCPUs (AMD EPYC).", "HSE06+SOC single point (7 atoms, 32 k-points): 15 s on 16 vCPUs (AMD EPYC).", "Together these used 9.3 vCPU-minutes."]}}